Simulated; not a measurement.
{"subject": "Diffusion of one Rh adatom on bare β-Mo₂N(001)", "series": ["Adatoms on bare β-Mo₂N(001), in which the adatom changes", "Rh adatoms on bare faces of compounds and semiconductors, in which the substrate changes"], "substrate": "The cell has Mo₆₄N₃₂ and one adatom, in 12.01 × 12.01 Å at 90°, and is 21.9 Å high. The slab was cut from the bulk crystal, with 4 atomic layers. The lowest 2 are held at the bulk's places. The best arrangements from annealing with the learned potential PET-MAD-S were at most 0.01 eV lower in DFT. Its lattice constants are r²SCAN+rVV10's. In r²SCAN+rVV10 this slab is slightly lower with weak magnetic moments, which may be an artefact of the functional. The clean slab was relaxed in each semilocal method, also from one random shake, which found nothing lower by over 0.02 eV.", "method": {"rev-vdW-DF2": "Plane-wave PAW in the DFT code, with a cutoff of 510 eV (the middle of a smooth one), 3 × 3 k-points centred on Γ, Gaussian smearing of 0.15 eV extrapolated to zero, and a dipole correction. Sites and saddles were run without spin, unless a test of each found a lower magnetic state. Each site and saddle is converged to 0.03 eV/Å on DFT's own forces, and each saddle's DFT curvature along its path is negative or nearly zero, unless a doubt says otherwise. Forces had an SCF tolerance of 1e-6 eV an atom, which is looser than the default. Each energy had the default, and the program's search for lower electronic states. In a magnetic slab that search keeps the order of the slab's moments.", "r²SCAN+rVV10": "Converged in the same way in the same cell, with a cutoff of 510 eV. rev-vdW-DF2's points didn't give its barriers, so it had a search of its own, from those paths.", "RPBE": "Converged in the same way in the same cell, with a cutoff of 510 eV. Its points began at rev-vdW-DF2's, and it had no search of its own for other sites or paths.", "search": "The learned potential PET-MAD-S v1.6.0, corrected to this case's 36 rev-vdW-DF2 points, proposed the structures. From 9 unlike places it found 2 sites and traced 3 paths between sites. Exchange with the surface's atoms isn't covered. Every energy here is DFT's, but which sites a saddle joins, and the stability of each point in other directions, rest on that corrected potential.", "left_out": "The energies have no zero-point or thermal part, and no spin–orbit coupling. The cell is neutral, and the surface has no defects but those named."}, "known_errors": ["Against 87 measured barriers on flat faces, mostly of metals, r²SCAN+rVV10's median error is 26% (0.08 eV), more often too high than too low, which misses our mark of 20%. Between cases that share an adatom or a substrate and differ by over 0.1 eV, it has the right order in 169 of 186 pairs, with a mean error of 47% of the mean difference. The measurements have errors too, and those of different laboratories sometimes differ severalfold. Only 9 of them aren't on metals (Ge(001), Si(001), TiO2(110), graphene), and there the median error is 31% (0.09 eV), or 26% in PBEsol.", "Against 26 measured adsorption energies of metal atoms, nearly all on metals, r²SCAN+rVV10's median error is 26% (0.53 eV; always guessing the measured median gives 15%), and it binds too strongly in 21. That misses our mark of 10%.", "A harder search from other starts, begun on another potential, was made for 19 random cases of this sort (4 slower ones, on the less symmetric faces above all, had not ended, and may do worse). It changed 1 of 18 barriers by over 0.03 eV (+0.12 eV), and 3 more had a value in only one of the searches. Rearranged structures are only met by chance, and it met one over 0.1 eV below the usual search's lowest in 4 of those cases. In one its lowest site was 0.1 eV (3%) lower.", "Thicker or wider slabs of this sort weren't tried with an adatom."], "meanings": "An adsorption energy is from the clean slab and the free atom, and is negative where the atom binds. A barrier for hopping is the highest saddle on the lowest route that was found from the adatom's lowest site to a copy of it, less that site's energy. A structure counts as rearranged, and not as a site, if an atom of the slab has left its place, or if the adatom lies over 2 Å below where it would touch the slab from above (by covalent radii).", "doubts": ["Some of these results are doubtful; see the notes after them."], "energies_eV": {"barrier for hopping, in the easiest direction": {"rev-vdW-DF2": 1.074, "r²SCAN+rVV10": 0.996, "RPBE": 1.085}, "barrier for hopping, in any other direction": {"rev-vdW-DF2": 1.125, "r²SCAN+rVV10": 1.036, "RPBE": 1.117}, "adsorption energy": {"rev-vdW-DF2": -5.606, "r²SCAN+rVV10": -5.146, "RPBE": -4.595}}, "agreement_between_methods": ["The barrier for hopping spans 0.089 eV among these 3 methods, or 8% of their mean size.", "The adsorption energy spans 1.011 eV among these 3 methods, or 20% of their mean size.", "They agree on the sign of each energy that more than one of them gives."], "rates_per_second": {"about": "At 25, 100, 250 and 400 °C, for crossing one copy of that saddle from the site that its barrier counts from, by transition-state theory with no tunnelling or recrossing. Every method takes rev-vdW-DF2's prefactors, which treat the adatom alone, on a held slab, as a quantum harmonic oscillator. The prefactors haven't been checked against measurements, and an error of 0.1 eV in a barrier changes a rate 49-fold at 25 °C and 5.6-fold at 400 °C.", "hopping, in the easiest direction": {"prefactor": "1.1e12, 1.1e12, 1.1e12, 1.1e12 (from vibrations of 2.0, 2.9 and 5.0 THz at the site, and 3.8 and 6.4 THz across the saddle)", "rev-vdW-DF2": "7.9e-7, 3.5e-3, 5.1e1, 1.0e4", "r²SCAN+rVV10": "1.6e-5, 4.0e-2, 2.9e2, 4.0e4", "RPBE": "5.1e-7, 2.5e-3, 4.0e1, 8.6e3", "fastest_over_slowest": "32, 16, 7.2, 4.6"}, "hopping, in any other direction": {"prefactor": "1.1e12, 1.1e12, 1.1e12, 1.1e12 (from vibrations of 2.0, 2.9 and 5.0 THz at the site, and 3.9 and 6.6 THz across the saddle)", "rev-vdW-DF2": "1.0e-7, 6.9e-4, 1.6e1, 4.1e3", "r²SCAN+rVV10": "3.3e-6, 1.1e-2, 1.1e2, 1.9e4", "RPBE": "1.4e-7, 8.8e-4, 1.9e1, 4.7e3", "fastest_over_slowest": "32, 16, 7.2, 4.6"}}, "routes_in_rev-vdW-DF2": {"barrier for hopping, in the easiest direction": "On the corrected potential the route has 3 moves, of 1.8, 1.5 and 1.8 Å, and advances by (3.0, 3.0) Å.", "barrier for hopping, in any other direction": "On the corrected potential the route has 3 moves, of 1.8, 1.8 and 1.8 Å, and advances by (-3.0, 3.0) Å."}, "sites_and_saddles_in_rev-vdW-DF2": {"lowest site": {"nearest_neighbours_A": "2 Mo at 2.62, 1 Mo at 2.67, 1 Mo at 2.68", "height_over_the_clean_slab's_outermost_atom_A": 1.39, "most_displaced_atom_of_the_slab": "Mo, by 0.09 Å", "adatom's_Bader_charge_e": -0.56, "adatom's_Hirshfeld_moment_muB": 0.0, "change_in_the_work_function_eV": 0.0, "atoms_around_the_adatom_A": "Rh 0.00 0.00 0.00; Mo -1.44 1.44 -1.65; Mo 1.44 -1.44 -1.65; Mo 1.45 1.45 -1.71; Mo -1.45 -1.45 -1.72; N 0.00 3.04 -1.42; N 3.04 0.00 -1.42; N -3.05 0.00 -1.42; N 0.00 -3.05 -1.42; Mo 0.00 0.00 -3.50"}, "saddle of the hop in the easiest direction": {"energy_over_the_lowest_site_eV": 1.074, "nearest_neighbours_A": "1 N at 1.98, 1 Mo at 2.32", "height_over_the_clean_slab's_outermost_atom_A": 1.5, "most_displaced_atom_of_the_slab": "N, by 0.31 Å", "adatom's_Bader_charge_e": -0.23, "adatom's_Hirshfeld_moment_muB": 0.0, "change_in_the_work_function_eV": -0.03, "adatom's_rough_share_of_the_motion_along_the_path": 0.94, "atoms_around_the_adatom_A": "Rh 0.00 0.00 0.00; N -0.86 0.87 -1.56; Mo 0.97 -0.97 -1.87; Mo -2.22 -0.84 -1.75; Mo 0.85 2.22 -1.75; Mo -2.26 2.26 -1.89; N 2.41 -2.41 -1.53; Mo -0.62 0.63 -3.66"}, "saddle of the hop in another direction": {"energy_over_the_lowest_site_eV": 1.125, "nearest_neighbours_A": "1 N at 1.96, 1 Mo at 2.34", "height_over_the_clean_slab's_outermost_atom_A": 1.58, "most_displaced_atom_of_the_slab": "Mo, by 0.25 Å", "adatom's_Bader_charge_e": -0.24, "adatom's_Hirshfeld_moment_muB": 0.0, "change_in_the_work_function_eV": -0.03, "adatom's_rough_share_of_the_motion_along_the_path": 0.92, "atoms_around_the_adatom_A": "Rh 0.00 0.00 0.00; N 0.77 0.78 -1.63; Mo -1.06 -1.06 -1.80; Mo 2.11 -0.85 -1.94; Mo -0.86 2.11 -1.94; Mo 2.21 2.22 -1.89; N -2.48 -2.47 -1.59; Mo 0.61 0.61 -3.75; N -0.90 -0.90 -3.85"}, "other site 1": {"energy_over_the_lowest_site_eV": 0.996, "nearest_neighbours_A": "1 N at 2.05, 1 Mo at 2.42, 1 Mo at 2.49", "height_over_the_clean_slab's_outermost_atom_A": 1.54, "most_displaced_atom_of_the_slab": "N, by 0.21 Å", "adatom's_Bader_charge_e": -0.26, "adatom's_Hirshfeld_moment_muB": 0.0, "change_in_the_work_function_eV": -0.04, "atoms_around_the_adatom_A": "Rh 0.00 0.00 0.00; N -0.11 1.38 -1.51; Mo 1.46 -0.37 -1.90; Mo -1.69 -0.42 -1.78; Mo 1.44 2.72 -1.83; Mo -1.60 2.72 -1.92; N 2.94 -1.85 -1.59; Mo -0.05 1.16 -3.68; N -3.13 -1.86 -1.54; Mo -0.09 -1.83 -3.61; Mo 1.41 -3.33 -1.84; N -1.58 -0.32 -3.81; Mo -1.57 -3.33 -1.92"}}, "in_the_other_searches": {"r²SCAN+rVV10": {"lowest site": {"nearest_neighbours_A": "2 Mo at 2.61, 1 Mo at 2.67, 1 Mo at 2.68", "size_of_the_adatom's_moment_muB": 0.08}, "saddle of the easiest hop": {"nearest_neighbours_A": "1 N at 1.96, 1 Mo at 2.30", "size_of_the_adatom's_moment_muB": 0.02}}}, "clean_surface": {"work_function_eV": {"rev-vdW-DF2": 4.14, "r²SCAN+rVV10": 3.77, "RPBE": 3.64}, "top_layer's_d_band_centre_from_the_Fermi_level_eV": {"rev-vdW-DF2": {"Mo": -0.27}}, "largest_Hirshfeld_moment_of_an_atom_muB": {"rev-vdW-DF2": 0.0, "r²SCAN+rVV10": 0.51, "RPBE": 0.0}}, "free_atom": {"moment_muB": {"rev-vdW-DF2": 3.0, "r²SCAN+rVV10": 3.0, "RPBE": 3.0}}, "notes_on_the_results": {"doubts": ["The clean slab is magnetic in r²SCAN+rVV10 (up to 0.51 μB on an atom), but not in rev-vdW-DF2 and RPBE. That magnetism may be an error of the functional, which its values then carry."]}, "run_times": ["r²SCAN+rVV10 relaxation of a clean slab (96 atoms): 3,805 s on 16 vCPUs (AMD EPYC).", "rev-vdW-DF2 relaxation of a clean slab, 2 runs (96 atoms): 217 to 707 s each on 16 vCPUs (AMD EPYC).", "search for sites and paths on the learned potential PET-MAD-S v1.6.0 (97 atoms): 163 s on 8 vCPUs (AMD EPYC).", "rev-vdW-DF2 single points that steer the search in the DFT code, 5 runs (97 atoms): 83 to 530 s each on 16 vCPUs (AMD EPYC, Intel Xeon).", "search for sites and paths on the learned potential PET-MAD-S v1.6.0, corrected to the DFT points so far, 9 runs (97 atoms): 149 to 369 s each on 8 vCPUs (AMD EPYC, Intel Xeon).", "rev-vdW-DF2 points that settle a minimum, and its search for lower states, in the DFT code, 2 runs (97 atoms): 473 to 906 s each on 16 vCPUs (AMD EPYC).", "rev-vdW-DF2 points that settle a saddle, and its search for lower states, in the DFT code, 4 runs (97 atoms): 680 to 1,684 s each on 16 vCPUs (AMD EPYC, Intel Xeon).", "rev-vdW-DF2 single point of a clean slab, with the search for lower states, in the DFT code (96 atoms): 525 s on 16 vCPUs (AMD EPYC).", "rev-vdW-DF2 states of a free atom in the DFT code (1 atoms): 38 s on 8 vCPUs (AMD EPYC).", "rev-vdW-DF2 single points for the adatom's vibrations in the DFT code, 3 runs (97 atoms): 271 to 595 s each on 16 vCPUs (AMD EPYC, Intel Xeon).", "r²SCAN+rVV10 single point of a clean slab, with the search for lower states, in the DFT code (96 atoms): 1,159 s on 16 vCPUs (AMD EPYC).", "r²SCAN+rVV10 states of a free atom in the DFT code (1 atoms): 51 s on 8 vCPUs (AMD EPYC).", "r²SCAN+rVV10 points that settle a minimum, and its search for lower states, in the DFT code (97 atoms): 1,257 s on 32 vCPUs (AMD EPYC).", "r²SCAN+rVV10 points that settle a saddle, and its search for lower states, in the DFT code, 6 runs (97 atoms): 1,820 to 12,102 s each on 32 vCPUs (AMD EPYC, AMD EPYC 9755, Intel Xeon).", "r²SCAN+rVV10 single points that steer the search in the DFT code, 4 runs (97 atoms): 901 to 3,154 s each on 16 vCPUs (AMD EPYC, AMD EPYC 9755, Intel Xeon).", "convergence of a site or saddle in the DFT code, with no result as it ran out of memory, 2 runs: 4,190 to 11,782 s each on 16 vCPUs (Intel Xeon).", "r²SCAN+rVV10 points that settle a minimum, and its search for lower states, in the DFT code (97 atoms): 2,348 s on 16 vCPUs (AMD EPYC).", "RPBE relaxation of a clean slab, 2 runs (96 atoms): 234 to 774 s each on 16 vCPUs (AMD EPYC).", "RPBE single point of a clean slab, with the search for lower states, in the DFT code (96 atoms): 645 s on 16 vCPUs (AMD EPYC).", "RPBE states of a free atom in the DFT code (1 atoms): 24 s on 8 vCPUs (AMD EPYC).", "RPBE points that settle a minimum, and its search for lower states, in the DFT code (97 atoms): 1,351 s on 16 vCPUs (AMD EPYC 9755).", "RPBE points that settle a saddle, and its search for lower states, in the DFT code, 3 runs (97 atoms): 797 to 1,403 s each on 16 vCPUs (AMD EPYC, AMD EPYC 9755, Intel Xeon)."]}